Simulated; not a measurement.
{"formula": "Gd4RuCd", "space_group": "F-43m", "property": "magnetic moments under pressure", "method": {"name": "r²SCAN, from cells of slightly less and more volume with the shape and atoms relaxed, at 0 K", "program": "dft", "known_error": "In our tests of r²SCAN on three strongly magnetic metals, the net moment's fall with pressure was within 12% of the measured one in two of them, but three times too small in YFe₂, and in 29 crystals whose d ln m/d ln V was 1 or more, another meta-GGA found no magnetic order in half, and typically differed by a factor of two in the rest."}, "notes": ["The remaining notes are on the crystal's structure and ground state.", "r²SCAN can give a metal moments that are too large, or that the real one lacks, and can choose the wrong order."], "caution": "The crystal's structure or ground state is in some doubt; see the notes after the results.", "values": {"log_moment_slope_with_log_volume": 0.15, "hydrostatic_bulk_modulus_GPa": 57.6}, "structure": {"cell": {"a": 13.707}, "sites": [["Gd", "16e", 0.0959, 0.0959, 0.0959], ["Gd", "24f", 0.3099, 0, 0], ["Gd", "24g", 0.5591, 0.25, 0.25], ["Ru", "16e", 0.8873, 0.8873, 0.8873], ["Cd", "16e", 0.3292, 0.3292, 0.3292]], "relaxed_in": "r²SCAN", "starting_structure": "a calculated one from the Open Quantum Materials Database"}, "ground_state": {"method": "r²SCAN", "program": "dft", "energy_above_hull_meV_per_atom": 0, "magnetic_order": "ferromagnetic", "kind_of_order_is_decided_in_this_method": false}, "notes_on_the_results": {"notes": ["With 2% less and more volume (steps of 0.02 in ln V), and the shape and atoms relaxed, in the same magnetic order, the pressure changes by +1.20 and −1.11 GPa, which is a bulk modulus of 57.6 GPa.", "The integral of the spin density's size, which is 5.20 μB per atom, changes by −0.29% when squeezed and by +0.31% when stretched, so d ln m/d ln V is 0.15. The net moment changes by −0.057 and +0.061 μB per formula unit.", "The remaining notes are on the crystal's structure and ground state.", "The magnetic order is undecided, since the lowest states are too close to rank with confidence."]}, "run_times": {"this_property": ["r²SCAN relaxation in a fixed cell, 3 runs (24 atoms, 5×5×5 k-mesh, spin-polarised): from 81 s (4 steps) to 6.3 min (3 steps) on 16 vCPUs, summing to 10 min."]}}